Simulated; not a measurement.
{"formula": "Zn3V9O16", "space_group": "C2", "property": "band gap", "method": {"name": "HSE06, without phonons or spin–orbit coupling", "program": "dft", "known_error": "In our tests on seven magnetic oxides of Ti or V, HSE06's gap was 0.9 to 2.2 eV wider than the measured one."}, "notes": ["Whether the gap is direct is judged in the zone of the magnetic cell, which is twice as large as the crystal's primitive cell and folds its bands.", "HSE06 can hold up moments and open a false gap in a compound that is really a metal, as many with one d electron or a mixed valence are.", "The remaining notes are on the crystal's structure and ground state.", "r²SCAN+U can choose the wrong magnetic order, or give one to a crystal that really has none.", "With a U, an order of the d orbitals can distort a crystal far more than it really does."], "structure": {"cell": {"a": 8.479, "b": 8.405, "c": 8.384, "beta": 90.53}, "sites": [["Zn", "2a", 0, 0, 0], ["Zn", "4c", 0.2451, 0.752, 0.7521], ["V", "2b", 0, 0.5093, 0.5], ["V", "4c", 0.1174, 0.1272, 0.62], ["V", "4c", 0.123, 0.3736, 0.8737], ["V", "4c", 0.1266, 0.6245, 0.1244], ["V", "4c", 0.1274, 0.8769, 0.3746], ["O", "4c", 0.1094, 0.613, 0.8805], ["O", "4c", 0.1142, 0.8808, 0.6099], ["O", "4c", 0.1209, 0.1128, 0.3777], ["O", "4c", 0.1206, 0.3862, 0.1115], ["O", "4c", 0.1267, 0.3749, 0.6329], ["O", "4c", 0.1326, 0.8621, 0.1366], ["O", "4c", 0.1368, 0.1357, 0.867], ["O", "4c", 0.1371, 0.6346, 0.3704]], "relaxed_in": "r²SCAN+U (U = 1 eV on V)", "starting_structure": "a guess, made by putting other elements into another crystal's structure, and relaxing or resizing it with learned potentials"}, "values": {"band_gap_eV": 1.47, "gap_type": "indirect", "least_direct_gap_eV": 1.58, "sizes_of_the_largest_moments_within_atomic_spheres_μB": {"V": 1.81}}, "ground_state": {"method": "r²SCAN+U", "program": "dft", "energy_above_hull_meV_per_atom": 6, "band_gap_eV": 0.74, "magnetic_order": "antiferromagnetic"}, "notes_on_the_results": {"notes": ["The remaining notes are on the crystal's structure and ground state.", "The crystal's relaxation began in space group P-4m2 with 28 atoms in the primitive cell, and didn't keep that symmetry."]}, "run_times": {"this_property": ["HSE06 single point with band energies (56 atoms, 16 k-points, bands at 3 k-points, spin-polarised): 4.0 min on 32 vCPUs (AMD EPYC)."]}}